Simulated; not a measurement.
{"formula": "BaPdBi2", "space_group": "Cmmm", "property": "Bader charges", "method": {"name": "r²SCAN+rVV10, with Bader's analysis of the density", "program": "our DFT code", "known_error": "In our tests on over 100 crystals, our DFT code's and VASP's mean charges of an element differed by 0.01 e in the median, and by about 0.3 e at most, in perchlorates, where our DFT code's match a calculation with all the electrons."}, "notes": ["A Bader charge is not an oxidation state: in a salt it's usually smaller, and in an alloy it also counts how the atoms share the space.", "Our own script averages the atoms' charges, and gives any maximum of the density on a bond between two like atoms of a non-metal or metalloid to those atoms.", "Electrons between the atoms, as in an electride, count as an atom's unless the density has a maximum there.", "The values leave out spin–orbit coupling."], "structure": {"cell": {"a": 6.239, "b": 8.741, "c": 4.485}, "sites": [["Ba", "2a", 0, 0, 0], ["Pd", "2b", 0.5, 0, 0], ["Bi", "4j", 0, 0.311, 0.5]], "relaxed_in": "r²SCAN+rVV10", "starting_structure": "a calculated one from the Alexandria database"}, "values": {"mean_charges_e": {"Ba": 1.24, "Pd": -0.65, "Bi": -0.3}, "mean_basin_volumes_Å3": {"Ba": 28.3, "Pd": 24.6, "Bi": 34.7}}, "ground_state": {"method": "r²SCAN+rVV10", "program": "our DFT code", "energy_above_hull_meV_per_atom": 49, "magnetic_order": "none"}, "notes_on_the_results": {"notes": ["The remaining notes are on the crystal's structure and ground state.", "The crystal lies 49 meV per atom above another structure of this formula, one built by analogy with a form of BaPdSb₂, in space group Cmcm."]}, "run_times": {"this_property": ["Our DFT code, r²SCAN+rVV10 single point with Bader charges (4 atoms, 1,728 k-points): 11 s on 16 vCPUs (AMD EPYC)."]}}